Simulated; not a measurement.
{"formula": "Lu2O3", "space_group": "P-3m1", "property": "lattice thermal conductivity", "of": {"temperature_K": 300}, "method": {"name": "the phonons' Boltzmann equation with three-phonon, four-phonon and isotope scattering, and wave-like tunnelling between branches, on forces from r²SCAN", "program": "The DFT code, phono3py 4.13 and FourPhonon 1.3, with our own scripts for the force constants", "known_error": "In our test of r²SCAN near 300 K on 44 crystals that are bonded in three dimensions, it lay typically 13% above single crystals' measured values and 50% above polycrystals', and one in ten was off by a factor of 2."}, "notes": ["The conductivity is a mean over directions, for the perfect lattice as it is at 0 K, whether or not that survives to this temperature.", "The force constants were fitted to the forces in 114 randomly displaced supercells, with Born charges found by perturbation theory with r²SCAN.", "The strongest bonds set the cubic forces' share, which says little of a loosely held atom.", "The carriers' medians are weighted by the heat that each mode carries, and that of the free path needn't be the product of the other two. These medians follow whichever modes still carry the heat, so more scattering can raise them.", "Branches are counted from the lowest at each wavevector.", "The phonons' mesh has 3,179 wavevectors, and a listed mode's share of the heat is that of all its equivalent wavevectors together. The modes nearest Γ also stand for the longer waves that the mesh misses, so their shares, and those of the lowest frequencies, depend on the mesh.", "Tunnelling between branches is in the conductivity, and is left out of the shares of the heat and of the medians.", "Wavevectors q are in the reciprocal axes of the conventional cell.", "The remaining notes are on the crystal's structure and ground state.", "The gap in r²SCAN is typically 20 to 30% too narrow, by our tests."], "caution": "The crystal's structure or ground state is in some doubt; see the notes after the results.", "values": {"conductivity_W_per_m_K": 4.9, "conductivity_by_axis_W_per_m_K": {"a": 5.0, "b": 5.0, "c": 4.6}, "isotopically_pure_conductivity_W_per_m_K": 4.9, "conductivity_in_100_nm_grains_W_per_m_K": 3.8, "conductivity_by_axis_within_one_100_nm_grain_W_per_m_K": {"a": 3.9, "b": 3.9, "c": 3.4}, "frequency_below_which_heat_is_carried_in_100_nm_grains_cm-1": {"50%": 89, "90%": 405}, "percent_of_heat_by_the_lowest_three_branches_in_100_nm_grains": 58, "lattice_thermal_diffusivity_mm2_per_s": 1.8, "isochoric_heat_capacity_MJ_per_m3_K": 2.65, "heat_carriers": {"median_free_path_nm": 12, "median_speed_km_per_s": 3.0, "median_lifetime_ps": 4.5, "percent_of_heat_capacity_that_carries_half_the_heat": 1.9}, "frequency_below_which_heat_is_carried_cm-1": {"50%": 68, "90%": 375}, "percent_of_heat_by_frequency_cm-1": {"0 to 50": 37, "50 to 100": 28, "100 to 150": 13, "150 to 200": 5, "200 to 250": 2, "250 to 300": 2, "300 to 350": 2, "350 to 400": 3, "400 to 450": 4, "over 450": 4}, "percent_of_heat_by_branch": {"1": 19, "2": 26, "3": 23, "4": 4, "5": 8, "6": 5, "7 to 15": 17}, "modes_that_carry_the_most_heat": [{"branch": 3, "at": "q = (1/17, 0, 0)", "equivalent_wavevectors": 6, "frequency_cm-1": 34, "speed_km_per_s": 5.6, "lifetime_ps": 33, "percent_of_heat": 5.3}, {"branch": 2, "at": "q = (0, 1/17, 1/11)", "equivalent_wavevectors": 6, "frequency_cm-1": 29, "speed_km_per_s": 3.4, "lifetime_ps": 90, "percent_of_heat": 4.3}, {"branch": 1, "at": "q = (0, 1/17, 1/11)", "equivalent_wavevectors": 6, "frequency_cm-1": 22, "speed_km_per_s": 3.6, "lifetime_ps": 49, "percent_of_heat": 2.7}, {"branch": 1, "at": "q = (1/17, 0, 0)", "equivalent_wavevectors": 6, "frequency_cm-1": 15, "speed_km_per_s": 3.4, "lifetime_ps": 45, "percent_of_heat": 2.7}, {"branch": 3, "at": "q = (1/17, 0, 1/11)", "equivalent_wavevectors": 6, "frequency_cm-1": 47, "speed_km_per_s": 5.6, "lifetime_ps": 17, "percent_of_heat": 2.3}, {"branch": 2, "at": "q = (1/17, 1/17, 1/11)", "equivalent_wavevectors": 12, "frequency_cm-1": 35, "speed_km_per_s": 3.8, "lifetime_ps": 18, "percent_of_heat": 1.9}, {"branch": 3, "at": "q = (0, 0, 1/11)", "equivalent_wavevectors": 2, "frequency_cm-1": 23, "speed_km_per_s": 4.4, "lifetime_ps": 46, "percent_of_heat": 1.3}, {"branch": 2, "at": "q = (1/17, 0, 0)", "equivalent_wavevectors": 6, "frequency_cm-1": 17, "speed_km_per_s": 3.2, "lifetime_ps": 24, "percent_of_heat": 1.3}], "heat_capacity_weighted_anharmonic_linewidth_percent_of_frequency": 3.8, "cubic_forces_at_classical_thermal_displacements_percent_of_harmonic": 15, "four_phonon_percent_of_heat_carrying_phonons_scattering": 14, "tunnelling_percent_of_conductivity": 6}, "measured": ["Measured on Lu2O3 (Ia-3): thermal conductivity 12.5 W/(m K) (295 K).", "Measured on Lu2O3 (Ia-3): thermal conductivity 12.2 W/(m K) (295 K).", "Measured on Lu2O3 (bixbyite, Ia-3): thermal conductivity 12.5 W/(m K) (298 K).", "Measured on Lu2O3 (Ia-3): thermal conductivity 12.6 W/(m K) (single crystal, undoped).", "Measured on Lu2O3 (bixbyite, Ia-3): thermal conductivity 12.2 W/(m K) (298 K, undoped).", "Measured on Lu2O3 (cubic, Ia-3): thermal conductivity 12.5 W/(m K)."], "structure": {"cell": {"a": 3.566, "c": 5.756}, "sites": [["Lu", "2d", "1/3", "2/3", 0.2494], ["O", "1a", 0, 0, 0], ["O", "2d", "1/3", "2/3", 0.6461]], "relaxed_in": "r²SCAN", "starting_structure": "a calculated one from the Materials Project"}, "ground_state": {"method": "r²SCAN", "program": "dft", "energy_above_hull_meV_per_atom": 81, "magnetic_order": "none"}, "notes_on_the_results": {"notes": ["The conductivity would be 18% higher without four-phonon scattering, and 1% lower in the relaxation-time approximation.", "Our own correction for the longest sound waves, which phono3py's mesh samples poorly, gives 9% of the conductivity.", "The grains' walls are taken to scatter every phonon. The conductivity in grains includes 0.30 W/(m K) of tunnelling, which was calculated again with the walls' scattering added to the modes' widths. The values by axis within one grain include tunnelling.", "Tunnelling isn't calculated again for the mean values without four-phonon scattering and with one isotope of each element, but is held at 0.31 W/(m K).", "By the fitted force constants, the lowest optical mode at Γ is 103 cm⁻¹, moving the atoms mostly perpendicular to c, with 97% of its kinetic energy on Lu; and the lowest mode of the waves that double the cell, at A, is 58 cm⁻¹, moving the atoms mostly perpendicular to c, with 94% of its kinetic energy on Lu. A mode can be low because its atoms are heavy, so these shares needn't show which atom is held most loosely.", "A separate calculation of its harmonic spectrum, by frozen waves, found no imaginary mode at its own wavevectors.", "The remaining notes are on the crystal's structure and ground state.", "The crystal lies 81 meV per atom above another structure of this formula, a measured one (COD 1537844) in space group Ia-3."]}, "run_times": {"this_property": ["Drawing of randomly displaced supercells: 1 s on 4 vCPUs (AMD EPYC).", "r²SCAN single point, 118 runs: from 9 s (20 atoms, 2×2×2 k-mesh) to 46 s (30 atoms, 18 k-points) on 4 vCPUs (Intel Xeon), summing to 40 min.", "r²SCAN DFPT permittivity and Born charges with their ground state (5 atoms, 196 k-points, further k-points of its own for the field's response): 14 s on 4 vCPUs (Intel Xeon).", "phono3py and FourPhonon, phonon Boltzmann transport with three-phonon scattering and randomly sampled four-phonon processes, after a fit of force constants to given forces (5 atoms, 3,179 three-phonon q-points): 4.7 min on 16 vCPUs (Intel Xeon).", "Together these used 3.9 vCPU-hours."]}}